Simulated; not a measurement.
{"formula": "Sr2Hf3O8", "space_group": "C2/m", "property": "point defect", "of": {"defect": "Sr vacancy"}, "method": {"name": "r²SCAN supercell at one k-point, searched from several starting structures in PBEsol, corrected for its size, and set against HSE06's band edges", "program": "VASP 6.6.1, with our DFT code for the band edges and the permittivity, and pydefect 0.10.1 for the correction", "known_error": "This sort of defect wasn't checked systematically, but donors' levels deeper than 0.1 eV were 0.4 eV from measured ones on average, and anion vacancies' 0.6 eV, and localised holes were up to 0.8 eV too deep; formation energies were 0.5 eV off for Schottky and Frenkel pairs, nearly all in halides, and a like calculation of neutral oxygen vacancies was 0.8 eV off."}, "notes": ["Charges from +4 to −2 were calculated, in a supercell of 65 atoms whose images lie 9.9 Å apart. There, at one mean-value k-point, away from Γ, VASP relaxed 52 defect structures with PBEsol, and then, with r²SCAN, the best at each charge that the defect held. A relaxation stops, often at its first step in the second functional, once it is predicted to gain under 4 meV more in the first or 8 meV in the second, and that gain is counted. One that runs out of steps may have up to 50 meV left. The size correction (after Kumagai and Oba) uses a static permittivity of 9.4 to 17.6 by axis.", "At a charge of 0 or above, the vacancy's holes can bond the anions around it in many ways. So further starting structures brought those anions together, or moved one towards the empty site. The most promising new structures, if any, were also relaxed in r²SCAN, and count where it finds them clearly lower. A still lower one isn't ruled out.", "The remaining notes are on the crystal's structure and ground state.", "The gap in r²SCAN is typically 20 to 30% too narrow, by our tests."], "caution": "Some of these results are doubtful; see the notes after them.", "values": {"host_band_gap_eV": 5.95, "stable_charges": null, "transition_levels": [{"charges": "+3/+2", "above_valence_band_eV": null, "below_conduction_band_eV": null}, {"charges": "+2/-1", "above_valence_band_eV": null, "below_conduction_band_eV": null}, {"charges": "-1/-2", "above_valence_band_eV": 1.67, "below_conduction_band_eV": 4.28, "kind": "hole localised at the defect"}], "formation_energy_with_fermi_level_at_valence_band_top_eV": {"+3": 1.64, "+2": null, "+1": 4.27, "0": 5.21, "-1": 5.8, "-2": 7.47}, "formation_energy_with_fermi_level_in_mid_gap_eV": 1.52, "growth_for_these_energies": {"favours_the_defect": "most", "chemical_potentials_from_elements_at_0_K_eV": {"Sr": -5.75}, "in_equilibrium_with": ["the phases into which the crystal would decompose, in its place", "O₂ gas at 1000 K and 1 bar", "solid HfO₂ from the Materials Project", "solid SrHfO₃ from the Materials Project"]}, "opposite_growth": {"chemical_potentials_from_elements_at_0_K_eV": {"Sr": -1.18}, "in_equilibrium_with": ["the phases into which the crystal would decompose, in its place", "solid HfO₂ from the Materials Project", "solid SrHfO₃ from the Materials Project", "solid Hf₆O (structure by analogy)"], "adds_to_formation_energy_eV": 4.57}, "unpaired_electrons": {"+3": 1, "+2": 0, "-1": 1, "-2": 0}, "capture_of_a_carrier": {"charge_before": -1, "captures": "electron", "zero_phonon_line_eV": 4.28, "relaxation_energy_eV": 1.47, "mean_phonon_energy_meV": 50, "huang_rhys_factor": 29.2, "classical_barrier_to_nonradiative_capture_eV": 1.34, "emission_peak_if_radiative_eV": 2.81, "emission_width_at_300_K_eV": 0.74}}, "structure": {"cell": {"a": 11.859, "b": 6.515, "c": 5.451, "beta": 110.71}, "sites": [["Sr", "4i", 0.2798, 0, 0.8409], ["Hf", "2a", 0, 0, 0], ["Hf", "4h", 0, 0.2629, 0.5], ["O", "4i", 0.0961, 0, 0.4071], ["O", "4i", 0.3969, 0, 0.5445], ["O", "8j", 0.1027, 0.2169, 0.8912]], "relaxed_in": "r²SCAN", "starting_structure": "a calculated one from the Alexandria database"}, "ground_state": {"method": "r²SCAN", "program": "our DFT code", "energy_above_hull_meV_per_atom": 69, "magnetic_order": "none"}, "notes_on_the_results": {"notes": ["Aligned by the mean electrostatic potential, HSE06's valence-band top lies 0.73 eV below r²SCAN's, and its conduction-band bottom 0.37 eV above r²SCAN's, whose gap is 4.86 eV with the supercell's settings. These values leave out spin–orbit coupling, which hardly changes the ground state's gap. Unless it is said below, a deep level stays put while those edges move, so its depth changes by that edge's shift.", "The charges' crossing (+3/−2) lies 1.16 eV above the valence-band top. At the level (−1/−2) the hole is localised on a single O (one with 2 Hf and 1 Sr neighbours). Its energy is taken from the orbital that it empties, in the distorted cell with that orbital filled, since r²SCAN would spread it out, and moves with the valence-band top from r²SCAN to HSE06.", "At a charge of −2, its 6 nearest O (at first 2.46 to 2.63 Å away) move about 0.15 Å outwards. At a charge of +3, with one unpaired electron and 92% of the atoms' spin on three O, one O atom nearby moves 2.5 Å, into the empty site, and then has 2 O at 1.36 Å. At a charge of −1 the defect has the localised hole. 75% of its orbital is on one O, with 10% on another O nearby. The first O's 2 bonds to Hf, of 2.00 Å, lengthen by 0.17 Å, and its bond to Sr, of 2.54 Å, hardly changes.", "At a charge of 0 it or the atoms near it can rearrange, but the best such structure that was found misses being stable by 0.45 eV where it comes nearest: its 6 nearest O (at first 2.46 to 2.63 Å away) move by up to 0.6 Å outwards, and two O have formed a bond of 1.53 Å.", "These energies put the crystal 69 meV per atom above its competing phases of other formulas, so it is taken as level with them, which narrows the chemical potentials' range or fixes them.", "At a charge of −1 the defect can capture an electron from the conduction-band bottom, which frees 4.28 eV. The atoms then move, by 3.4 amu^½ Å in mass-weighted distance, and give 1.47 eV to phonons, so the emission peaks at 2.81 eV. Of that relaxation, 0.44 eV is the correction for the cell's size, mostly for the ions' polarisation beyond it. The motion and its forces are only those within the cell. By the forces that set off that motion, the phonons' mean energy is 50 meV, and so the Huang–Rhys factor is 29. That makes the band 0.64 eV wide at half its height in the cold, and 0.74 eV at 300 K. The two states' parabolas cross 1.3 eV up, which is the classical barrier to capture without light. Any error in HSE06's gap passes into these energies. Stiff modes rule the phonons' mean energy, so the Huang–Rhys factor is a lower bound. The electron is taken from its band's edge, though by this method it first traps itself in this crystal, by 0.34 eV, which would lower the zero-phonon line by as much. In our tests in GaN, this method's emission peaks were 0.15 to 0.9 eV too low.", "The closed shell at a charge of +2 came out unstable beside a stable open one, from whose structure it wasn't started. So a lower form or spin of it may have been missed, and its energy and levels aren't settled. With the Fermi level at the valence-band top, Hf on Sr's site and a distant vacancy of Hf together cost 1.4 eV less, so there this vacancy may turn into such a pair. By this method a hole also traps itself in the perfect crystal, by 0.79 eV, so no more than the rest of its depth binds it to the defect.", "These numbers aren't settled, and are only for information. The charges that came out stable are +3, −1 and −2. With the Fermi level at the valence-band top, the formation energy came out at 2.89 eV at a charge of +2. Counted from the valence-band top, the runs put the level (+3/−1) at 1.04 eV.", "O₂ is taken as no richer than at 1000 K and 1 bar, and all else is at 0 K. With the Fermi level less than 2.22 eV below the conduction-band bottom its energy is below zero, so it would form until it had pushed the Fermi level back. No growth is in equilibrium with so unstable a crystal. Its own atoms' chemical potentials are on average 0.07 eV higher than those that are used, and one element's may be many times that, which would shift the formation energies, but not the levels.", "Its structure at a charge of +2 isn't described here, and may differ by bonds that are broken or made. Only the nearest neighbours are listed, so longer bonds may be left out. HSE06 often makes so wide a gap too narrow, by a few tenths of an eV or, in the widest, by over 2 eV, so levels may lie further from one edge or both than is given, and one just inside the true gap may be missed. The edges' error also passes into the formation energies of charged states, and of those with a shallow or localised carrier."]}, "run_times": {"this_property": ["Our DFT code, r²SCAN single point (13 atoms, 48 k-points): 8 s on 4 vCPUs (Intel Xeon 6975P-C).", "Our DFT code, HSE06 single point with band energies (13 atoms, 30 k-points, bands at 5 k-points): 40 s on 16 vCPUs (AMD EPYC).", "Our DFT code, r²SCAN single point with band energies (13 atoms, 135 k-points, bands at 4 k-points): 20 s on 4 vCPUs (Intel Xeon 6975P-C).", "Our DFT code, r²SCAN DFPT Γ-point phonons, permittivity and Born charges with their ground state (13 atoms, 48 k-points, further k-points of its own for the field's response): 5 s on one H100 GPU.", "pydefect, finite-size charge corrections, 63 runs: 2 to 5 s each on 4 vCPUs, summing to 2.7 min.", "Its runs, timed or not, include those on the perfect crystal, and any on an element, but not those behind its hull of competing phases."]}}